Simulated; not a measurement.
{"formula": "AgTaO3", "space_group": "Cmcm", "property": "Bader charges", "method": {"name": "r²SCAN, with Bader's analysis of the density", "program": "our DFT code", "known_error": "In our tests on over 100 crystals, our DFT code's and VASP's mean charges of an element differed by 0.01 e in the median, and by about 0.3 e at most, in perchlorates, where our DFT code's match a calculation with all the electrons."}, "notes": ["A Bader charge is not an oxidation state: in a salt it's usually smaller, and in an alloy it also counts how the atoms share the space.", "Our own script averages the atoms' charges, and gives any maximum of the density on a bond between two like atoms of a non-metal or metalloid to those atoms.", "The values leave out spin–orbit coupling.", "The remaining notes are on the crystal's structure and ground state.", "r²SCAN puts Cu's and Ag's filled d levels too high, so such a compound's gap is typically 0.8 to 1.5 eV too narrow, and can close."], "values": {"mean_charges_e": {"Ag": 0.72, "Ta": 3.06, "O": -1.26}, "mean_basin_volumes_Å3": {"Ag": 16.5, "Ta": 8.8, "O": 11.8}}, "structure": {"cell": {"a": 7.813, "b": 7.874, "c": 7.878}, "sites": [["Ag", "4c", 0, 0.0039, 0.25], ["Ag", "4c", 0, 0.5056, 0.25], ["Ta", "8d", 0.25, 0.25, 0], ["O", "8e", 0.2136, 0, 0], ["O", "8f", 0, 0.2845, 0.0337], ["O", "8g", 0.216, 0.7445, 0.25]], "relaxed_in": "r²SCAN", "starting_structure": "a calculated one from the Open Quantum Materials Database"}, "ground_state": {"method": "r²SCAN", "program": "our DFT code", "energy_above_hull_meV_per_atom": 0, "magnetic_order": "none"}, "run_times": {"this_property": ["Our DFT code, r²SCAN single point with Bader charges (20 atoms, 150 k-points): 28 s on 4 vCPUs (AMD EPYC)."]}}